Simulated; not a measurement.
{"formula": "Bi4MnS7", "space_group": "C2/m", "property": "lattice thermal conductivity", "of": {"temperature_K": 600}, "method": {"name": "the phonons' Boltzmann equation with three-phonon, four-phonon and isotope scattering but none by spins, and wave-like tunnelling between branches, on forces from r²SCAN+rVV10", "program": "The DFT code, phono3py 4.13 and FourPhonon 1.3, with our own scripts for the force constants", "known_error": "In our tests near 300 K, some in PBEsol, crystals that were too anharmonic for this method or had imaginary modes came out at 0.3 to 4 times the measured value."}, "notes": ["An element's sites are numbered in the order in which the structure lists them.", "Wavevectors q are in the reciprocal axes of the conventional cell.", "The vibrations are calculated without spin–orbit coupling, which can shift them with such heavy atoms.", "The remaining notes are on the crystal's structure and ground state.", "The ground state's two gaps alone don't show whether spin–orbit coupling has inverted the bands.", "Without spin–orbit coupling, the gap in r²SCAN+rVV10 of a compound of Pb, Bi or Po can be far wider than the real one, as it is in PbTe and Bi₂Te₃.", "With spin–orbit coupling a gap in r²SCAN+rVV10 is usually too narrow, unless the bands are inverted, so it needn't be nearer the real one than the gap without.", "r²SCAN+rVV10 can choose the wrong magnetic order, or give one to a crystal that really has none."], "caution": "Some of these results are doubtful; see the notes after them.", "values": {"conductivity_W_per_m_K": null}, "structure": {"cell": {"a": 12.802, "b": 3.957, "c": 11.845, "beta": 104.8}, "sites": [["Bi", "4i", 0.1198, 0, 0.4233], ["Bi", "4i", 0.3171, 0, 0.1624], ["Mn", "2a", 0, 0, 0], ["S", "2d", 0, 0.5, 0.5], ["S", "4i", 0.0314, 0, 0.8041], ["S", "4i", 0.2566, 0, 0.6438], ["S", "4i", 0.3517, 0, 0.9525]], "relaxed_in": "r²SCAN+rVV10", "starting_structure": "a calculated one from the Alexandria database"}, "ground_state": {"method": "r²SCAN+rVV10", "program": "dft", "energy_above_hull_meV_per_atom": 5, "magnetic_order": "antiferromagnetic"}, "notes_on_the_results": {"notes": ["The conductivity isn't settled, since at 600 K the calculated widths of its phonons are on average 25.1% of their frequencies, counting none as over 100%, and we trust this perturbation theory only up to 8%. Without four-phonon scattering, whose calculated rates are unsure once they are so high, the mean width would be 16.3%. The fitted force constants give no imaginary phonon.", "The solution itself came to 0.62 W/(m K), as a mean over directions. That and the figures below may be far off, and count as no values. In our tests, crystals that were too anharmonic mostly came out at 0.4 to 0.9 times their measured conductivities, but CuI at 4 times. The force constants were fitted to the forces in 58 randomly displaced supercells, with Born charges found by perturbation theory with PBEsol+U, on the crystal as relaxed in that, with a U of 3.9 eV on Mn.", "By direction, the solution came to 0.58 W/(m K) along a, 0.78 along b and 0.49 along c.", "The forces are those of the antiferromagnetic state that was calculated, at 0 K. Its spins then have less symmetry than the crystal, so the fit averages the force constants over their domains, and misses the harmonic forces by 0.4%. Heat that the spins carry is left out, and so is their scattering of phonons. That scattering would lower the lattice's part, above all where the spins are disordered. In our test at 300 K, MnF₂, MnO and MnTe, and NiO and Fe₂O₃ with a U, came out at 0.7 to 1.4 times their measured conductivities, but Cr₂O₃ at 3.4 times.", "The heat capacity is 1.69 MJ/(m³ K). In displacements as large as classical thermal motion's, the cubic forces are 28% of the harmonic ones. The strongest bonds set that figure, which says little of a loosely held atom. Over all the modes, most of which carry little heat, the phonons' widths are on average 25.1% of their frequencies, and would be 16.3% without four-phonon scattering. Four-phonon collisions make 32% of the scattering of those that carry the heat.", "Half of the heat is carried by phonons below 33 cm⁻¹, and nine tenths below 190, in a spectrum that reaches 309. Half is carried by free paths of over 2.0 nm, in modes that hold 1.2% of the heat capacity. Half is carried by phonons that are faster than 1.6 km/s, and half by those that live longer than 1.5 ps. These medians follow whichever modes still carry the heat, so more scattering can raise them.", "By frequency, in steps of 25 cm⁻¹ from zero, the shares of the heat are 43, 26, 6, 4, 2, 4, 3, 3, 3 and 2%, with 3% above 250. By branch, counted from the lowest at each wavevector, the first 6 carry 19, 17, 18, 5, 5 and 5%, and the other 30 together 31%.", "These are the 8 modes with the largest shares of the heat on this mesh of 750 wavevectors, each with its number of equivalent wavevectors, its frequency, speed and lifetime, and their joint share: branch 3 at q = (1/5, 0, 0), ×2, 17 cm⁻¹, 3.1 km/s, 12 ps, 3.4%; branch 3 at q = (0, 0, 1/5), ×2, 19 cm⁻¹, 3.0 km/s, 11 ps, 3.1%; branch 2 at q = (0, 0, 1/5), ×2, 12 cm⁻¹, 1.9 km/s, 27 ps, 3.1%; branch 3 at q = (1/5, 0, −1/5), ×2, 23 cm⁻¹, 3.1 km/s, 10.0 ps, 3.1%; branch 2 at q = (1/5, 1/15, 0), ×4, 15 cm⁻¹, 1.9 km/s, 16 ps, 2.9%; branch 1 at q = (1/5, 0, 0), ×2, 12 cm⁻¹, 2.0 km/s, 22 ps, 2.6%; branch 1 at q = (1/5, 1/15, 0), ×4, 14 cm⁻¹, 1.8 km/s, 13 ps, 2.2%; branch 1 at q = (0, 1/15, 0), ×2, 9 cm⁻¹, 1.6 km/s, 23 ps, 1.9%. The modes nearest Γ also stand for the longer waves that the mesh misses, so their shares, and those of the lowest frequencies, depend on the mesh. The four-phonon rates are sampled at random, so the lifetime and share of a mode that is scattered mostly that way can be far off.", "It would be 21% higher without four-phonon scattering, the same with one isotope of each element, and the same by relaxation times, which treat every collision as resisting the flow. Tunnelling between modes gives 64% of it, or 0.40 W/(m K), which is left out of the shares of the heat above. Our own correction for the longest sound waves, which phono3py's mesh samples poorly, gives 5% of the conductivity. In grains of 100 nm, whose walls scatter every phonon, it is 0.59 W/(m K), or 95% as much. That includes 0.40 W/(m K) of tunnelling, which was calculated again with the walls' scattering added to the modes' widths. Of the heat in those grains, tunnelling aside, half is carried below 36 cm⁻¹ and nine tenths below 197, and the lowest three branches carry 49%. With tunnelling, the conductivity within such a grain is 0.55 W/(m K) along a, 0.76 along b and 0.46 along c. Tunnelling isn't calculated again for the mean values without four-phonon scattering and with one isotope of each element, but is held at 0.40 W/(m K).", "By the fitted force constants, the lowest optical mode at Γ is 24 cm⁻¹, moving the atoms mostly along b, with 84% of its kinetic energy on Bi (45% on Bi1 and 39% on Bi2) and 12% on S; and the lowest mode of the waves that double the cell, at the zone-boundary point q = (1, 0, 0), is 10 cm⁻¹, with 56% of its kinetic energy on S (45% on S1) and 36% on Bi (21% on Bi2 and 15% on Bi1). Under 40 cm⁻¹ the fit can be off by tens of cm⁻¹, and can hide a weak instability. A mode can be low because its atoms are heavy, so these shares needn't show which atom is held most loosely.", "At 600 K its phonons are strongly damped. Heat then also shifts their frequencies, which is left out, and can change the value by a third or more.", "Its harmonic spectrum, by frozen waves, leaves it unsettled whether any mode is imaginary.", "The remaining notes are on the crystal's structure and ground state.", "The crystal's relaxation began in space group Cm with 12 atoms in the primitive cell, and ended within 0.03 Å of the higher symmetry of space group C2/m."]}, "run_times": {"this_property": ["Drawing of randomly displaced supercells: 2 s on 4 vCPUs (Intel Xeon).", "r²SCAN+rVV10 single point, 62 runs (spin-polarised): from 13 s (72 atoms, 4 k-points) to 2.7 min (120 atoms, 2×2×2 k-mesh) on 16 vCPUs, summing to 58 min.", "PBEsol+U single point, 2 runs (24 atoms, spin-polarised): 5 s (18 k-points) and 38 s (96 k-points) on 16 vCPUs.", "PBEsol+U relaxation, 2 runs (24 atoms, spin-polarised): 24 s (32 k-points, 8 steps) and 41 s (90 k-points, 2 steps) on 16 vCPUs.", "PBEsol+U single point with band energies, 3 runs (24 atoms, 90 k-points, spin-polarised): from 49 s (bands at 15 k-points) to 2.9 min (bands at 130 k-points) on 16 vCPUs (Intel Xeon), summing to 4.8 min.", "PBEsol+U DFPT permittivity and Born charges with their ground state (24 atoms, 48 k-points, 90-point k-mesh for the density and further k-points of its own for the field's response, spin-polarised): 3.2 min on 32 vCPUs (AMD EPYC).", "phono3py and FourPhonon, phonon Boltzmann transport with three-phonon scattering and randomly sampled four-phonon processes, after a fit of force constants to given forces (12 atoms, 750 three-phonon q-points): 6.4 min on 16 vCPUs (AMD EPYC).", "Together these used 21 vCPU-hours."]}}